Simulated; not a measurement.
{"formula": "RbTlO", "space_group": "C2/m", "property": "Bader charges", "method": {"name": "r²SCAN+rVV10, with Bader's analysis of the density", "program": "our DFT code", "known_error": "In our tests on over 100 crystals, our DFT code's and VASP's mean charges of an element differed by 0.01 e in the median, and by about 0.3 e at most, in perchlorates, where our DFT code's match a calculation with all the electrons."}, "notes": ["A Bader charge is not an oxidation state: in a salt it's usually smaller, and in an alloy it also counts how the atoms share the space.", "Our own script averages the atoms' charges, and gives any maximum of the density on a bond between two like atoms of a non-metal or metalloid to those atoms.", "The values leave out spin–orbit coupling.", "The remaining notes are on the crystal's structure and ground state.", "The gap in r²SCAN+rVV10 is typically 20 to 30% too narrow, by our tests."], "structure": {"cell": {"a": 13.405, "b": 3.645, "c": 6.361, "beta": 106.72}, "sites": [["Rb", "4i", 0.1239, 0, 0.3442], ["Tl", "4i", 0.3579, 0, 0.1476], ["O", "4i", 0.2489, 0, 0.7896]], "relaxed_in": "r²SCAN+rVV10", "starting_structure": "a calculated one from the Materials Project"}, "values": {"mean_charges_e": {"Rb": 0.78, "Tl": 0.46, "O": -1.24}, "mean_basin_volumes_Å3": {"Rb": 26.6, "Tl": 32.9, "O": 14.9}}, "ground_state": {"method": "r²SCAN+rVV10", "program": "our DFT code", "energy_above_hull_meV_per_atom": 0, "magnetic_order": "none"}, "run_times": {"this_property": ["Our DFT code, r²SCAN+rVV10 single point with Bader charges (6 atoms, 240 k-points): 12 s on 4 vCPUs (AMD EPYC)."]}}